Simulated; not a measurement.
{"formula": "RbCuPaTe3", "space_group": "Cmcm", "property": "band gap", "method": {"name": "HSE06, without phonons or spin–orbit coupling", "program": "dft", "known_error": "We have no test on such magnets, and in our tests on four magnetic dioxides of actinides HSE06 missed the measured gap by 0.3 eV on average."}, "notes": ["Whether the gap is direct is judged in the zone of the magnetic cell, which is twice as large as the crystal's primitive cell and folds its bands.", "Spin–orbit coupling, which is left out, splits a partly filled f shell, and may change this gap markedly.", "The remaining notes are on the crystal's structure and ground state.", "Few compounds of Pa have been made, so a missing competing phase is likelier than usual.", "A partly filled 5f shell has several states in r²SCAN, and a calculation can end in one that is up to 0.1 eV per atom above the lowest, with another gap and another ranking of the magnetic orders.", "r²SCAN+rVV10 can choose the wrong magnetic order, or give one to a crystal that really has none."], "caution": "The crystal's structure or ground state is in some doubt; see the notes after the results.", "structure": {"cell": {"a": 4.387, "b": 15.866, "c": 11.489}, "sites": [["Rb", "4c", 0, 0.2548, 0.25], ["Cu", "4c", 0, 0.5327, 0.25], ["Pa", "4a", 0, 0, 0], ["Te", "4c", 0, 0.9357, 0.25], ["Te", "8f", 0, 0.371, 0.5639]], "relaxed_in": "r²SCAN+rVV10", "starting_structure": "a calculated one from the Open Quantum Materials Database"}, "values": {"band_gap_eV": 1.8, "gap_type": "indirect", "least_direct_gap_eV": 1.89, "band_gap_with_spin_orbit_eV": null}, "ground_state": {"method": "r²SCAN+rVV10", "program": "dft", "energy_above_hull_meV_per_atom": 0, "band_gap_eV": 0.75, "band_gap_with_spin_orbit_eV": 0.59, "magnetic_order": "antiferromagnetic"}, "notes_on_the_results": {"notes": ["HSE06 with spin–orbit coupling isn't set up here for magnets. The change that the coupling makes in r²SCAN+rVV10 would leave a gap of 1.64 eV, but what it does to this partly filled shell there needn't hold in HSE06.", "The remaining notes are on the crystal's structure and ground state.", "The ground state's moments on protactinium are the spins alone, without the orbital moments that spin–orbit coupling brings. The real moments on protactinium, and their order, may be quite different, or they may vanish.", "The ground state's band edges weren't searched for again with spin–orbit coupling, so its gap with that may be too wide."]}, "run_times": {"this_property": ["HSE06 single point with band energies, 2 runs (24 atoms, 8 k-points, bands at 7 k-points, spin-polarised): 22 to 26 min each on 32 vCPUs (Intel Xeon).", "PBEsol+U single point, 2 runs (24 atoms, 4 k-points, spin-polarised): 16 s to 5.0 min each on 4 vCPUs (AMD EPYC).", "PBEsol+U search for the lowest filling of the orbitals (24 atoms, 4 k-points, spin-polarised, light settings): 4.7 min on 4 vCPUs (AMD EPYC).", "Together these used 26 vCPU-hours."]}}